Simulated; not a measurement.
{"fragment": "I", "formula": "I", "covered_by": "Br*, 8 in the cell, or 6.4 a nm²", "face": "tetragonal WSi₂(112)", "about": "Part of a network of reactions for the thermal atomic layer deposition of WSi2 on itself. The slab was cut from the crystal at rev-vdW-DF2's lattice (a = 3.226, c = 7.858 Å), and is 8.4 Å thick, with its lowest 57% of atoms held and Si outermost. In rev-vdW-DF2 it had the lowest surface energy of 19 endings of 9 low-index faces that aren't polar, each in its smallest cell, at chemical potentials midway between those of the film's equilibria with its two neighbouring solids. In rev-vdW-DF2's tests of this slab with Cl, CO and an adatom, a finer k-mesh than the energies' moved an energy of adsorption by up to 0.005 eV (0.3%), a wider cell (where the site was the same) by 0.04 eV (2.4%), and more held layers by 0.09 eV (5.5%), where the percentages are of those energies' mean size. Its outer atoms shift off their symmetric places, in patterns that lie within 0.02 eV a cell of one another. The film is taken to be this form of the crystal, though it may grow in another, or be amorphous.", "method": "Plane-wave PAW DFT in our DFT code. rev-vdW-DF2 made the structures and vibrations, from starts that learned potentials proposed, and r²SCAN+rVV10, optB88-vdW and RPBE are single points on those structures. optB88-vdW is close kin to rev-vdW-DF2, so their agreement shows little. RPBE has no dispersion, so it binds large fragments too weakly, to the slab and to each other. A star marks what is adsorbed. Energies are electronic, with no zero-point energy unless they say so. PET-MAD ran with D3 dispersion. The slab is W24Si60, with its lowest 48 atoms held, in a cell of 1.24 nm² by 25 Å, with a dipole correction. Its k-mesh is 2×2 shifted for structures and 3×3 for energies, which are extrapolated from a Gaussian smearing of 0.2 eV. Each energy had a search for lower electronic states. rev-vdW-DF2's also tested for a magnet, and the other methods have spin only where it found one. In a bond or a structure the slab's atoms are marked (s) and the layer's (l), and z is from the slab's highest atom under the layer alone. Atoms count as bonded within 1.22 times the sum of their covalent radii plus 0.1 Å, and hollows of different stacking aren't told apart. Wavenumbers are with the slab held still, so by the reduced mass the stretch of a bond to one of its atoms is too low, by up to about half where that atom is much the lighter. The layer is held still too, so the stretch of a heavy atom's bond to one of its light atoms can be several times too low. The layer's copies are spectators, and whatever the equation names is added to them. Every structure has that same count, which stay whole on the slab but are arranged anew, and its energy is taken against the layer alone, as its own search arranged it, which needn't be the lowest way. What is added can squeeze the spectators into the rest of a small cell, which can cost more than on a wide face at this coverage. Only a metal atom that is added, bare or in a complex, may bond to spectators, and not if one of its ligands is their like. Any other bond to one counts as another species, and so as another step. Whether such a layer would form, or last at a process's temperature, isn't tested here.", "the_layer_alone_in_rev-vdW-DF2": {"copies_by_their_bonds": {"Br to 1 Si": 6, "Br to 1 Si and 1 W": 2}, "it_rebuilds_the_face": "It moves atoms of the slab by up to about 0.9 Å."}, "known_errors": ["Against 9 binding energies of H, O and small molecules on Ru, Rh and Ir, derived from measurements, the mean absolute error was 0.33 eV (29% of the mean size) in rev-vdW-DF2, 0.49 (43%) in r²SCAN+rVV10, 0.33 (29%) in optB88-vdW and 0.29 (25%) in RPBE. In rev-vdW-DF2, all of them were too strong. RPBE's error is mostly that of NH₃ and two alkanes, which it binds too weakly or not at all. In rev-vdW-DF2, 7 differences between them of over 0.2 eV (0.61 on average) were 25% off, and 100% had the right sign. So rev-vdW-DF2 missed our pass mark (0.2 eV and 25%, with differences under 50% off and 85% right in sign). Trends between faces are barely tested. No measured case had a halogen, a precursor or a large ligand, or was on Mo or a compound.", "That check is of clean faces. Among spectators only two values were checked, water's binding among O on Ru and CO's barrier to burning among O on Rh (with 0.44 of a layer, against the measured 0.5), and the mean absolute error was 0.18 eV (20% of the mean size) in rev-vdW-DF2, 0.33 (37%) in r²SCAN+rVV10, 0.18 (21%) in optB88-vdW and 0.27 (30%) in RPBE. These are too few for a pass.", "A lower arrangement may exist. A fragment that is no step's reactant has seldom had such a start.", "Of 161 random states and tops on covered faces, a search twice as long from another seed found one lower by over 0.1 eV for 29 (18%), by 1.12 eV at most, and only a higher one for 25. It found one for 1 of the 2 that had none.", "In 14 random cases with no spin in the narrower cells, VASP's r²SCAN+rVV10 gave the saddles' heights over their two ends within 0.008 eV of this program's on average (1.0% of their mean size), and 0.04 eV at worst."], "search": "The learned potential PET-MAD relaxed 118 starts, and then 64 changes to the lowest. Some were set aside, as it bonded to a spectator (5 starts); one of the slab's atoms left its site (4 starts). Another learned potential relaxed the lowest again. DFT relaxed 5 of the proposed structures.", "reaction": "I(g) → I*", "its_energy_eV": {"covered": {"rev-vdW-DF2": -2.06, "r²SCAN+rVV10": -2.12, "optB88-vdW": -2.13, "RPBE": -1.15, "range": "0.98 eV, 53% of their mean size (0.07 eV without RPBE)", "signs": "agree"}, "clean": {"rev-vdW-DF2": -2.75, "r²SCAN+rVV10": -2.84, "optB88-vdW": -2.76, "RPBE": -2.35}}, "rise_from_the_clean_face_eV": {"rev-vdW-DF2": 0.69, "r²SCAN+rVV10": 0.72, "optB88-vdW": 0.62, "RPBE": 1.21, "range": "0.59 eV, 73% of their mean size (0.10 eV without RPBE)", "signs": "agree"}, "in_rev-vdW-DF2": {"bonded": "I to 1 Si", "bonded_on_the_clean_face": "I to 1 Si", "bonds_to_the_slab_Å": {"I1–Si(s)": [2.46]}, "bader_charge_e": -0.39, "work_function_eV": {"the_layer_alone": 5.37, "with_it": 5.2}, "to_the_nearest_spectators_Å": ["I1–Br(l) 3.66", "I1–Br(l) 3.84", "I1–Br(l) 3.90"], "structure_Å": "I1 0.00 0.00 2.95; Si(s) -0.25 0.94 0.69; Br(l) 0.89 3.00 1.05; Br(l) -3.55 -1.29 2.22; Br(l) -2.96 2.44 2.25"}, "notes_on_the_results": {"doubts": ["I*, with the layer, moves an atom of the slab by about 1.54 Å, so it doesn't simply lie on the face as that was cut."]}, "run_times": ["a search for a fragment's layers with the learned potential PET-MAD (100 atoms): 1,198 s on 16 vCPUs (AMD EPYC).", "anneals by molecular dynamics, and relaxations with a learned potential, and not DFT (92 atoms): 98 s on one shared H100.", "relaxations with a learned potential, and not DFT, 2 runs (92 to 93 atoms): 1 to 2 s each on one shared H100.", "rev-vdW-DF2 relaxation of a slab in our DFT code, 10 runs (92 to 93 atoms): 65 to 162 s each on 16 vCPUs (AMD EPYC, Intel Xeon).", "rev-vdW-DF2 single point on a slab in our DFT code, with a search for lower electronic states, 4 runs (92 to 93 atoms): 27 to 504 s each on 16 vCPUs (AMD EPYC, Intel Xeon).", "a search for a fragment's poses with the learned potential PET-MAD (85 atoms): 53 s on 16 vCPUs (AMD EPYC).", "a search for a fragment's poses among spectators with the learned potential PET-MAD (93 atoms): 376 s on 16 vCPUs (AMD EPYC).", "r²SCAN+rVV10 single point on a slab in our DFT code, with a search for lower electronic states, 2 runs (92 to 93 atoms): 150 to 156 s each on 16 vCPUs (AMD EPYC, Intel Xeon).", "optB88-vdW single point on a slab in our DFT code, with a search for lower electronic states, 2 runs (92 to 93 atoms): 45 to 102 s each on 16 vCPUs (AMD EPYC, Intel Xeon).", "RPBE single point on a slab in our DFT code, with a search for lower electronic states, 2 runs (92 to 93 atoms): 48 to 50 s each on 16 vCPUs (AMD EPYC, Intel Xeon).", "rev-vdW-DF2 force constants of an adsorbate by finite differences in our DFT code (93 atoms): 170 s on 16 vCPUs (Intel Xeon)."]}